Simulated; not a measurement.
{"material": "amorphous Si₆₀Na₃₃B₇ oxide", "nominal_atomic_percent": {"B": 2.83, "Na": 13.36, "O": 59.51, "Si": 24.29}, "how_its_cells_were_made": "The learned potential PET-MAD-S 1.6 cooled 6 melts of about 99 atoms (starting temperature 3900 to 4300 K) at 110 to 120 K/ps, with its pressure corrected to DFT's, to 45% of their starting temperature, and then to 300 K in a few ps. VASP, in r²SCAN+rVV10 without spin, then relaxed each glass's atoms and volume at 0 K. Springs kept the hot anions from pairing. So fast a quench leaves more disorder than a real glass has, and the composition may really crystallise or unmix.", "cell": "Number 3 of 6. One cell's values scatter about the glass's.", "atoms_in_the_cell": {"B": 2, "Na": 14, "O": 60, "Si": 25}, "structure": {"method": "A learned potential's quench, last relaxed in r²SCAN+rVV10 by our DFT code.", "cubic_cell_side_angstrom": 11.115, "positions_angstrom": {"B": [[0.2, 2.81, 9.34], [8.01, 7.26, 5.43]], "Na": [[2.54, 3.72, 6.79], [9.57, 9.64, 5.57], [1.48, 5.81, 1.7], [8.39, 1.06, 8.49], [6.14, 7.31, 10.85], [0.36, 6.48, 5.83], [10.23, 10.25, 0.94], [3.46, 4.54, 0.08], [5.14, 7.58, 5.34], [10.09, 7.71, 3.37], [9.13, 9.19, 9.08], [5.87, 10.16, 9.82], [3.19, 7.76, 11.1], [10.77, 6.95, 0.08]], "O": [[9.84, 10.73, 7.55], [4.37, 6.2, 10.05], [9.02, 3.9, 1.32], [4.65, 8.46, 2.97], [6.32, 10.34, 2.56], [8.99, 4.54, 3.89], [8.28, 0.77, 1.8], [5.07, 2.8, 1.79], [10.98, 3.2, 2.84], [1.43, 5.65, 10.63], [2.88, 8.01, 4.67], [4.29, 3.7, 4.22], [9.01, 4.74, 9.93], [5.92, 6.11, 7.92], [4.08, 7.62, 7.66], [9.14, 4.18, 7.33], [8.94, 9.47, 2.66], [1.23, 3.59, 8.86], [8.52, 6.63, 8.24], [10.98, 5.75, 8.42], [1.81, 10.57, 0.22], [7.94, 0.07, 4.41], [6.15, 0.92, 0.19], [1.1, 11.03, 8.86], [2.56, 8.99, 9.37], [5.88, 0.43, 6.12], [3.68, 6.03, 3.15], [10.53, 5.86, 2.17], [10.67, 1.91, 8.54], [7.16, 7.87, 6.38], [6.51, 4.5, 3.09], [1.62, 1.39, 1.88], [9.3, 7.21, 5.5], [11.11, 9.0, 10.31], [6.86, 3.29, 8.14], [0.78, 0.9, 6.44], [8.3, 10.79, 10.44], [2.25, 10.59, 4.7], [7.95, 2.04, 6.16], [8.25, 2.27, 10.63], [7.07, 4.45, 5.68], [7.27, 6.66, 4.35], [3.35, 1.3, 6.26], [6.89, 8.43, 9.01], [2.01, 9.1, 6.83], [2.35, 3.89, 2.56], [3.56, 1.47, 0.12], [0.33, 8.7, 4.82], [1.74, 2.08, 4.37], [2.17, 7.87, 1.99], [4.35, 4.26, 8.09], [10.82, 3.03, 10.61], [4.22, 10.27, 7.7], [2.51, 5.8, 8.15], [5.05, 9.11, 0.46], [2.03, 4.98, 5.03], [4.92, 1.61, 8.29], [3.77, 10.84, 2.05], [6.27, 2.03, 4.05], [5.27, 3.2, 10.32]], "Si": [[0.0, 0.49, 7.81], [1.32, 5.27, 9.1], [7.8, 0.85, 0.24], [7.89, 10.62, 2.83], [1.36, 2.62, 2.9], [4.97, 9.68, 1.92], [1.78, 9.09, 5.2], [7.02, 7.3, 7.93], [4.27, 6.04, 8.46], [7.51, 5.07, 4.22], [9.41, 5.33, 8.46], [4.57, 0.6, 7.07], [3.04, 4.7, 3.87], [2.01, 0.88, 5.41], [1.28, 9.85, 9.95], [9.28, 3.48, 10.92], [3.22, 8.95, 7.88], [5.52, 3.23, 3.29], [7.75, 3.53, 6.8], [2.7, 0.46, 1.1], [9.94, 4.44, 2.56], [5.33, 3.16, 8.68], [3.24, 7.64, 3.11], [5.05, 2.06, 0.35], [7.0, 1.14, 5.17]]}}, "density": {"method": "The volume that VASP's r²SCAN+rVV10 gave after the learned potential's quench.", "known_error": "It was 4% from the measured density (root mean square) in 45 oxide glasses and dense films.", "g_per_cm3": 2.43}, "thermal_conductivity": {"method": "Calculated by the harmonic theory of Allen and Feldman, in r²SCAN+rVV10 without spin, by our plane-wave PAW DFT code. That relaxed the cell's atoms again at its volume, to 0.003 eV/Å, and found its force constants by perturbation theory, at 500 eV and Γ. They were interpolated to 4×4×4 wavevectors, with the long-ranged forces of the Born charges. A mode's diffusivity sums its couplings to the others by the heat flux, and we gave that sum's delta function a Gaussian's standard deviation of 1.3 meV, which is four spacings of the lower half of the modes. The modes have Bose–Einstein statistics, and the structure is frozen at every temperature. Anharmonicity, the long free paths of sound waves, any electrons' heat and a film's interfaces are left out.", "known_error": "It usually reads low, and it failed its check on films. For about 55 bulk oxide glasses at room temperature, it gave a median 0.8 of the measured value, and 0.65 to 1.1 for eight in ten. About a quarter of those were measured as diffusivities, which we multiplied by our own heat capacities. For 19 oxide and nitride films the median was 0.8 too, but that range was 0.5 to 1.6, and it predicted the changes between one laboratory's films no better than assuming none. In–Zn and In–Ga–Zn oxides read 0.45 to 0.75, and no oxide of Hf or Zr could be checked. Other temperatures are nearly unchecked, and the cold values can be much lower still, as Si₃N₄'s was at 100 K.", "at_300_k_w_per_m_k": 0.898, "along_x_y_and_z_at_300_k_w_per_m_k": [0.886, 0.867, 0.941], "by_temperature_w_per_m_k": {"100 K": 0.484, "150 K": 0.651, "200 K": 0.762, "250 K": 0.84, "300 K": 0.898, "400 K": 0.977, "500 K": 1.03, "600 K": 1.06}}, "dielectric_response": {"method": "Perturbation theory in r²SCAN+rVV10 by our DFT code, on a shifted 2×2×2 mesh, with the ions' part from the harmonic modes at Γ. One soft mode can dominate that part in a cell.", "known_error": "These weren't themselves checked against measurements. In 356 oxide cells both constants were a median 2% above those of a method in VASP, whose static constant erred by about 25% against measured oxides. That one was 1.6 to 1.8 times too high for five of nine films with much La or Zr, and only 0.4 to 0.6 of the four highest measured constants, those of Nb₂O₅, SrTa₂O₆, LaLuO₃ and a bismuth borate.", "electronic_dielectric_constant": 2.26, "static_dielectric_constant": 5.48, "mean_born_charges_e": {"B": 1.97, "Na": 1.06, "O": -1.62, "Si": 3.13}}, "run_times": ["r²SCAN+rVV10 relaxation, perturbation theory with a field and Allen–Feldman sums in our DFT code (101 atoms): 419 s on 16 vCPUs (AMD EPYC)."]}